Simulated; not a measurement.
{"material": "amorphous SiO₂/largely crystalline HfO₂ with an oxide layer of 75% Ba and 25% Gd", "family": "dipole layers between amorphous silica and largely crystalline hafnia", "design": {"dopant": "Gd", "codopant": "Ba", "share": 75}, "added_cations_1e14_per_cm2": {"Ba": 5.44, "Gd": 1.81}, "method": "Learned potentials made this structure. NEP89 quenched the two films, and PET-MAD relaxed them, and then, with every mass set to 25 u, melted the middle of the stack at 5000 K, held it at 3200 K for 4.5 ps, cooled it to 1400 K in 9 ps and then to 100 K, and relaxed it. r²SCAN in VASP at 420 eV (PAW, Γ point, dipole correction) then relaxed it for up to 12 steps, towards 0.12 eV/Å. Atoms tagged 0 stayed where the potentials put them, and those tagged 2 moved as one body. A threshold shift is the vacuum step of a blank, which is the same stack with a layer of HfO₂, less this stack's. The learned potential is poor for open 4f shells, so it melted Y in place of Gd, and only the DFT relaxation tells the two apart. There Gd is trivalent, with its 4f electrons held in the core, so their levels are left out of the gap. Our DFT code has no PAW file of Eu, Gd or Yb with 4f in the core, so VASP calculated these cells. The undoped ones are our DFT code's.", "check_against_measurements": "This method missed its check: for six elements, differences between mean shifts were 0.32 V off, where 0.25 was allowed and predicting no change gives 0.44. That supports a large change's direction, and not its size. The other quantities are unchecked. No measured shift was compared for Ba. Measured with Gd alone, in other stacks: about −0.35 V from a cap of unknown dose, though +0.11 V without the gate's silicon overlayer (Caraveo-Frescas et al., Applied Physics Letters, 2012).", "limits": "There is no silicon channel, gate metal or fixed charge, and the layer was put at the interface by hand. The potentials have no explicit long-range electrostatics. PET-MAD's energies favour large dipoles more than r²SCAN's do, so it probably exaggerates differences between layers. The slab's free faces can set its gap. The melt's height is fixed by an assumed volume for each oxide, which the added thickness mostly repeats.", "note": "This is one small glass. Its step scatters from glass to glass by 0.6 to 1.2 V, depending on the layer, so only the mean of many is a prediction. A state's shares are of its weight inside VASP's PAW spheres, and another division would give other shares.", "zero_of_the_shifts": "The blank only adds HfO₂ to HfO₂, which should shift nothing, yet its vacuum step lies 0.26 ± 0.05 V from that of the stack with no layer, for an unknown cause. So the zero of these shifts is unsure by about that much, and those from the blank were mostly more negative than the measured ones.", "threshold_shift_of_all_cells_V": {"mean": -1.005, "standard_error": 0.079, "cells": 126, "mean_from_the_stack_with_no_layer": -0.74}, "r2SCAN": {"vacuum_step_hafnia_less_silica_eV": 0.503, "slab_gap_eV": 3.575, "highest_filled_state_shares": {"Si": 0.0, "O": 0.95, "Hf": 0.05, "Gd": 0.0, "Ba": 0.0}, "lowest_empty_state_shares": {"Si": 0.27, "O": 0.61, "Hf": 0.01, "Gd": 0.01, "Ba": 0.1}, "threshold_shift_V": -2.435, "largest_force_left_eV_per_angstrom": 0.121, "dopants": {"Ba": {"effective_coordination_number": 4.47, "oxygen_bond_angstrom": 2.634, "share_of_its_oxygens_on_Si": 0.46, "share_of_its_oxygens_on_Hf": 0.58}, "Gd": {"effective_coordination_number": 5.13, "oxygen_bond_angstrom": 2.279, "share_of_its_oxygens_on_Si": 0.56, "share_of_its_oxygens_on_Hf": 0.44}}, "Si_O_Si_bridges": 43, "oxygens_on_one_Si": 10, "O_O_bonds": 0}, "structure_from_the_learned_potentials": {"cell_angstrom": [10.5, 10.5, 30.0], "elements": "Si O O O O Si Si O O O Si O Si O O Si Si O Si Si O O O O O O O Si O O Si O O O O O O O Si O Si Si O O Si O Si O O O O Si O O O O Si O O O Si O O Si O O Si O O Si Si Si O Hf Hf O O O O O O O O Hf O Hf O O O O O Hf O Hf O Hf O O O O O Hf Hf O O Hf Hf O O O O O Hf Hf O O O O Hf Hf O O O O Hf Hf O O O O Hf Hf O O Hf Hf O Hf Hf O O O Hf O Gd Ba O O Ba Gd O Ba Ba O O O Ba O O Ba O", "tags": "00000101101101110010101010110010110000110110010101101101111000011010010022122212111111222121212112212111221211122211112212211211122222211221221111111111111111111", "positions_angstrom": [[2.89, 8.423, 5.966], [7.888, 6.806, 6.315], [8.286, 2.009, 7.293], [9.665, 8.575, 5.818], [4.387, 8.602, 5.391], [9.388, 0.388, 12.557], [6.776, 9.222, 8.848], [2.568, 5.207, 10.624], [10.155, 4.786, 12.213], [8.072, 8.752, 7.984], [2.688, 6.225, 14.879], [7.853, 5.331, 10.781], [1.938, 3.24, 7.033], [5.308, 0.181, 12.383], [0.22, 7.172, 12.983], [8.288, 6.534, 9.768], [1.843, 8.073, 8.507], [3.144, 2.26, 6.554], [9.433, 7.772, 12.14], [1.388, 6.0, 6.508], [6.244, 2.034, 10.699], [4.971, 0.527, 5.801], [1.875, 5.354, 13.75], [1.742, 9.541, 5.609], [6.792, 10.158, 10.105], [8.966, 5.626, 8.503], [9.428, 7.442, 10.517], [0.289, 5.582, 13.462], [0.643, 9.047, 7.966], [0.4, 2.81, 6.729], [0.04, 2.117, 10.228], [2.182, 4.626, 6.27], [3.339, 0.248, 10.771], [7.993, 3.354, 12.587], [7.006, 9.18, 5.556], [5.868, 2.868, 6.245], [1.496, 6.551, 8.04], [10.315, 5.756, 6.211], [3.167, 9.09, 10.996], [6.907, 7.509, 9.536], [8.16, 8.385, 6.39], [6.528, 0.625, 11.405], [7.773, 0.472, 12.395], [10.125, 0.452, 6.338], [8.85, 5.644, 6.879], [4.183, 3.394, 9.987], [0.329, 9.528, 6.428], [2.025, 8.393, 10.067], [4.987, 1.571, 8.305], [10.119, 1.036, 11.312], [4.475, 8.222, 10.861], [9.874, 1.693, 7.31], [2.868, 9.446, 12.66], [3.38, 1.553, 13.474], [2.157, 7.042, 5.531], [8.092, 7.393, 12.832], [3.669, 0.448, 12.394], [9.449, 3.313, 10.247], [9.886, 9.338, 12.402], [5.635, 9.435, 7.721], [4.702, 1.822, 6.712], [6.578, 3.609, 8.607], [3.113, 8.473, 7.583], [8.803, 4.168, 11.505], [9.9, 0.835, 13.995], [1.97, 3.516, 8.618], [2.512, 3.729, 10.134], [10.328, 1.296, 8.795], [8.047, 4.34, 6.415], [5.486, 2.638, 9.421], [7.188, 3.207, 7.137], [5.518, 9.542, 6.108], [3.446, 2.055, 22.781], [10.446, 0.584, 24.174], [1.925, 4.231, 17.578], [6.942, 2.054, 22.786], [5.191, 4.542, 24.551], [5.197, 6.983, 24.602], [7.124, 8.998, 18.712], [5.198, 9.791, 24.547], [2.186, 0.044, 15.515], [5.177, 8.946, 20.958], [9.087, 5.531, 19.869], [3.393, 9.892, 20.36], [5.442, 0.722, 19.595], [10.476, 4.159, 20.404], [10.443, 4.582, 22.594], [10.44, 7.306, 22.789], [10.451, 9.833, 22.59], [8.817, 0.384, 19.998], [1.698, 9.788, 24.545], [8.25, 7.243, 19.346], [3.443, 4.583, 22.596], [3.317, 4.463, 20.443], [10.444, 2.057, 22.788], [7.054, 4.323, 20.32], [3.49, 6.039, 19.156], [3.444, 7.303, 22.792], [8.692, 4.542, 24.55], [8.251, 7.181, 17.311], [6.948, 7.302, 22.783], [3.41, 1.744, 15.566], [1.789, 7.193, 19.36], [3.384, 3.489, 18.65], [1.698, 1.73, 24.598], [3.447, 0.584, 24.172], [5.841, 1.724, 17.748], [8.69, 6.986, 24.609], [7.433, 0.795, 16.95], [6.676, 3.42, 18.559], [6.599, 6.131, 19.609], [3.45, 9.828, 22.591], [6.944, 5.836, 24.178], [8.692, 3.172, 23.076], [1.763, 3.224, 20.999], [4.215, 0.697, 17.07], [3.11, 8.731, 18.838], [6.374, 8.808, 15.626], [6.943, 0.586, 24.177], [8.694, 8.422, 23.074], [10.4, 8.324, 19.045], [1.692, 4.538, 24.55], [8.698, 9.795, 24.542], [5.187, 3.71, 20.936], [7.797, 9.257, 16.76], [1.693, 8.419, 23.074], [1.797, 8.544, 21.003], [0.974, 6.087, 17.837], [1.852, 2.711, 16.267], [5.192, 1.735, 24.604], [5.193, 3.174, 23.076], [5.197, 8.42, 23.075], [1.688, 6.981, 24.604], [6.944, 9.832, 22.593], [10.439, 5.834, 24.18], [6.899, 10.068, 20.397], [1.426, 5.659, 20.568], [1.695, 3.172, 23.074], [3.441, 5.834, 24.181], [8.698, 3.258, 20.977], [8.692, 1.735, 24.603], [6.945, 4.58, 22.595], [10.385, 9.781, 20.48], [1.53, 0.344, 19.912], [0.836, 9.403, 14.347], [0.479, 0.955, 17.607], [1.52, 2.593, 10.778], [9.961, 5.318, 14.839], [3.94, 8.775, 16.497], [10.174, 6.91, 16.363], [5.18, 2.813, 16.092], [4.583, 6.107, 9.514], [5.826, 8.016, 13.198], [2.944, 5.275, 16.172], [8.556, 8.492, 20.971], [4.13, 6.803, 14.542], [5.356, 5.352, 17.299], [9.706, 9.081, 15.908], [0.325, 3.425, 18.552], [8.36, 2.873, 14.87], [1.683, 7.499, 15.315]]}, "structure_after_r2SCAN": {"cell_angstrom": [10.5, 10.5, 30.0], "elements": "Si O O O O Si Si O O O Si O Si O O Si Si O Si Si O O O O O O O Si O O Si O O O O O O O Si O Si Si O O Si O Si O O O O Si O O O O Si O O O Si O O Si O O Si O O Si Si Si O Hf Hf O O O O O O O O Hf O Hf O O O O O Hf O Hf O Hf O O O O O Hf Hf O O Hf Hf O O O O O Hf Hf O O O O Hf Hf O O O O Hf Hf O O O O Hf Hf O O Hf Hf O Hf Hf O O O Hf O Gd Ba O O Ba Gd O Ba Ba O O O Ba O O Ba O", "tags": "00000101101101110010101010110010110000110110010101101101111000011010010022122212111111222121212112212111221211122211112212211211122222211221221111111111111111111", "positions_angstrom": [[2.89, 8.423, 5.966], [7.888, 6.806, 6.315], [8.286, 2.009, 7.293], [9.665, 8.575, 5.818], [4.387, 8.602, 5.391], [9.469, 0.271, 12.564], [6.776, 9.222, 8.848], [2.582, 5.218, 10.609], [10.114, 4.725, 12.122], [8.072, 8.752, 7.984], [2.765, 5.939, 14.776], [7.799, 5.261, 10.746], [1.938, 3.24, 7.033], [5.39, 0.119, 12.338], [0.218, 7.026, 13.027], [8.289, 6.491, 9.788], [1.843, 8.073, 8.507], [3.144, 2.26, 6.554], [9.458, 7.636, 12.151], [1.388, 6.0, 6.508], [6.256, 2.026, 10.699], [4.971, 0.527, 5.801], [1.872, 5.116, 13.662], [1.742, 9.541, 5.609], [6.891, 10.193, 10.067], [8.966, 5.626, 8.503], [9.475, 7.333, 10.527], [0.289, 5.397, 13.426], [0.643, 9.047, 7.966], [0.4, 2.81, 6.729], [0.016, 2.058, 10.264], [2.182, 4.626, 6.27], [3.353, 0.266, 10.768], [7.907, 3.35, 12.645], [7.006, 9.18, 5.556], [5.868, 2.868, 6.245], [1.496, 6.551, 8.04], [10.315, 5.756, 6.211], [3.236, 9.095, 10.918], [6.945, 7.506, 9.548], [8.16, 8.385, 6.39], [6.604, 0.62, 11.385], [7.859, 0.464, 12.364], [10.125, 0.452, 6.338], [8.85, 5.644, 6.879], [4.166, 3.36, 10.001], [0.329, 9.528, 6.428], [2.048, 8.385, 10.063], [4.987, 1.571, 8.305], [10.24, 0.905, 11.328], [4.573, 8.303, 10.656], [9.874, 1.693, 7.31], [3.009, 9.341, 12.596], [3.48, 1.447, 13.492], [2.157, 7.042, 5.531], [8.087, 7.257, 12.785], [3.747, 0.375, 12.384], [9.324, 3.15, 10.308], [9.893, 9.203, 12.4], [5.635, 9.435, 7.721], [4.702, 1.822, 6.712], [6.578, 3.609, 8.607], [3.113, 8.473, 7.583], [8.721, 4.1, 11.526], [9.934, 0.673, 14.027], [1.97, 3.516, 8.618], [2.496, 3.731, 10.137], [10.328, 1.296, 8.795], [8.047, 4.34, 6.415], [5.484, 2.63, 9.432], [7.188, 3.207, 7.137], [5.518, 9.542, 6.108], [3.582, 1.529, 22.723], [10.581, 0.059, 24.116], [2.231, 3.926, 17.563], [7.077, 1.528, 22.727], [5.326, 4.016, 24.492], [5.332, 6.457, 24.543], [7.246, 8.552, 18.71], [5.333, 9.266, 24.489], [2.329, -0.238, 15.442], [5.315, 8.502, 20.888], [9.202, 5.074, 19.83], [3.461, 9.301, 20.362], [5.742, 0.366, 19.581], [10.618, 3.732, 20.376], [10.578, 4.057, 22.535], [10.576, 6.78, 22.73], [10.587, 9.308, 22.531], [9.003, -0.126, 19.943], [1.834, 9.263, 24.486], [8.341, 6.778, 19.314], [3.579, 4.057, 22.537], [3.46, 3.844, 20.374], [10.579, 1.531, 22.729], [7.204, 3.869, 20.292], [3.489, 5.334, 18.923], [3.58, 6.778, 22.733], [8.827, 4.016, 24.491], [8.272, 6.747, 17.278], [7.084, 6.776, 22.724], [3.564, 1.444, 15.578], [1.898, 6.67, 19.307], [3.584, 2.855, 18.61], [1.834, 1.204, 24.539], [3.582, 0.058, 24.114], [5.923, 1.367, 17.786], [8.826, 6.461, 24.55], [7.489, 0.414, 16.981], [6.83, 3.066, 18.492], [6.703, 5.683, 19.607], [3.586, 9.303, 22.532], [7.08, 5.31, 24.12], [8.828, 2.646, 23.018], [1.883, 2.699, 20.941], [4.312, 0.352, 17.083], [3.288, 8.117, 18.822], [6.448, 8.456, 15.621], [7.079, 0.061, 24.118], [8.829, 7.896, 23.015], [10.528, 7.775, 18.992], [1.827, 4.013, 24.491], [8.834, 9.269, 24.483], [5.34, 3.199, 20.882], [7.855, 8.901, 16.791], [1.829, 7.894, 23.015], [1.923, 8.015, 20.953], [1.135, 5.669, 17.742], [2.049, 2.428, 16.247], [5.327, 1.209, 24.545], [5.329, 2.648, 23.018], [5.333, 7.894, 23.016], [1.823, 6.455, 24.545], [7.08, 9.306, 22.534], [10.575, 5.309, 24.121], [7.049, 9.622, 20.387], [1.604, 5.169, 20.552], [1.83, 2.646, 23.015], [3.577, 5.308, 24.122], [8.847, 2.786, 20.912], [8.828, 1.209, 24.545], [7.081, 4.054, 22.536], [10.511, 9.241, 20.428], [1.671, -0.215, 19.842], [0.857, 9.145, 14.383], [0.636, 0.718, 17.655], [1.474, 2.624, 10.776], [9.961, 5.08, 14.78], [3.987, 8.445, 16.446], [10.262, 6.585, 16.392], [5.375, 2.441, 16.026], [4.666, 6.06, 9.613], [5.837, 7.931, 13.166], [3.138, 4.974, 16.04], [8.708, 7.998, 20.925], [4.144, 6.573, 14.292], [5.605, 5.037, 17.235], [9.772, 8.808, 15.984], [0.594, 3.128, 18.521], [8.184, 2.562, 14.901], [1.769, 7.202, 15.289]]}, "run_times": ["melt and quench of 2 cells with the learned potential PET-MAD, 64 runs (161 atoms): 1,948 to 7,378 s each on 4 vCPUs (AMD EPYC, Intel Xeon).", "r²SCAN relaxation in VASP, 126 runs (161 atoms): 1,208 to 7,001 s each on 16 vCPUs (AMD EPYC, Intel Xeon).", "HSE06 single point in VASP, 4 runs (161 atoms): 1,937 to 2,268 s each on 16 vCPUs (AMD EPYC)."]}